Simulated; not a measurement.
{"material": "TaIr", "space_group": "Pmma (51)", "method": "Plane-wave PAW DFT in our DFT code, on a perfect, fully ordered crystal, which may really be disordered, or stable only at another pressure or temperature. The main method, r²SCAN, relaxed it at 0 K within its space group, and searched its primitive cell for a lower electronic or magnetic state. Its Fermi surface is in r²SCAN, PBEsol, LAK (the meta-GGA of Lebeda, Aschebrock and Kümmel), HSE06 and r²SCAN with spin–orbit coupling, all from that structure and any moments, with no further search. Spin–orbit coupling is left out unless it's named. The interpolated bands were cut into sheets at a row of energies, for a thermal mean at 295 K, and Chambers's formula was summed over the electrons' semiclassical orbits on them, without magnetic breakdown. Except in any section on phonons, the scattering isn't calculated. Every state is assumed to have either the same mean free path λ or the same relaxation time, whose size then cancels from the weak-field Hall coefficient. In r²SCAN, PBEsol, LAK, HSE06 and r²SCAN with spin–orbit coupling the sheets are the program's coarser ones, since the run with the usual ones failed. The Hall tensors for assumed scattering in r²SCAN, PBEsol, LAK, HSE06 and r²SCAN with spin–orbit coupling, at 295 K, and any bands' parts of them, come instead from further runs, in which our own code summed the weak-field limit of Chambers's formula over the sheets' triangles, with no orbits. Those sheets were cut at the usual accuracy, though in PBEsol and HSE06 without the program's optional refinement.", "definitions": "The Hall tensor R is that of E = (R B) × J, and is negative for electrons. Its mean is a third of its trace. The Hall density is 1/|eR|, from that mean, and counts the carriers only for a single round pocket. ρλ is the resistivity times an equal path, and its mean is that of the mean conductivity. The Hall mobility is the size of the mean R over the mean resistivity, so in an anisotropic metal it mixes directions. It's left out where the anisotropy is extreme, or puts it above the mobility for every choice of axes. The ballistic conductance is per area of the named plane. x lies along a, y in the plane of a and b, and z at right angles to both.", "tests": "Our tests, as shares of a Hall tensor's largest component (or of 0.5e-10 m³/C, if that is more), for assumed scattering: in the main method, finer meshes and sheets moved about 4,000 metals' tensors at 0 K by a median 0.3%, about one in 100 by over 10%, and the worst by 56%. Our own sum over the triangles stands in for the orbits where the usual sheets failed, where ρλ differs over tenfold between directions, or where the tensors at 0 and 295 K lie very far apart. In PBEsol, VASP with BoltzTraP2 repeated 131 cells of up to 8 atoms within a median 2.5% for equal paths and 5% for equal times, though a tenth were over about 20% off, and the worst 73%. The finer settings moved the mean transverse magnetoresistance at 100 T nm by a median 0.3% of itself and up to 20%, where it's over 0.001%. HSE06's k-mesh is twice as coarse as the others', and neither it nor the phonons' meshes were tested.", "lab_check": "Our Hall coefficients missed their lab check, which was fixed beforehand for equal paths. In 15 nonmagnetic compounds at room temperature, two of them silicides and none an aluminide, the main method's differed from the measured ones by a median 59%, with one sign wrong, and 5 of 14 elements' signs were wrong too. For equal times the compounds' differed by 57%, with no sign wrong. With the phonons' own scattering they differed by 39%, with no sign wrong, in the 14 that gave a value. Most of the measurements are of films or were read off figures, and three doubtful ones were left out. Other studies of three of our worst misses, which we looked for only afterwards, differ from those used by up to tenfold and lie nearer to ours, so these figures may overstate our errors up to twofold.", "doubts": ["Some of these results are doubtful; see the notes after them."], "with_the_phonons'_scattering": "Its phonons weren't calculated, so its stability is unchecked too.", "Hall_coefficient_at_295_K_for_assumed_scattering_1e-10_m3_C": {"r²SCAN": {"equal_mean_free_paths": {"field along a": -0.312, "field along b": 0.575, "field along c": 0.857, "mean": 0.373}, "equal_relaxation_times": {"field along a": 0.844, "field along b": 1.09, "field along c": 0.927, "mean": 0.955}}, "PBEsol": {"equal_mean_free_paths": {"field along a": -0.292, "field along b": 0.93, "field along c": 0.898, "mean": 0.512}, "equal_relaxation_times": {"field along a": 0.905, "field along b": 1.21, "field along c": 0.894, "mean": 1.0}}, "LAK": {"equal_mean_free_paths": {"field along a": -0.26, "field along b": 0.32, "field along c": 0.568, "mean": 0.209}, "equal_relaxation_times": {"field along a": 0.704, "field along b": 1.07, "field along c": 0.717, "mean": 0.831}}, "HSE06": {"equal_mean_free_paths": {"field along a": -0.321, "field along b": 0.156, "field along c": 0.738, "mean": 0.191}, "equal_relaxation_times": {"field along a": 0.611, "field along b": 0.772, "field along c": 0.867, "mean": 0.75}}, "r²SCAN with spin–orbit coupling": {"equal_mean_free_paths": {"field along a": -0.252, "field along b": -0.01, "field along c": 0.375, "mean": 0.038}, "equal_relaxation_times": {"field along a": 0.753, "field along b": 0.693, "field along c": 0.79, "mean": 0.745}}}, "its_mean_for_equal_paths": {"sign": "It's within 0.05e-10 m³/C of zero in at least one method, so its sign is unsure.", "range_across_methods_1e-10_m3_C": 0.474, "as_percent_of_their_mean_size": 180.0}, "from_that_mean": {"r²SCAN": {"sign": "as of holes", "Hall_density_1e22_per_cm3": 16.7, "Hall_density_per_atom": 2.65, "Hall_mobility_for_each_nm_of_path_cm2_V_s": 0.419}, "PBEsol": {"sign": "as of holes", "Hall_density_1e22_per_cm3": 12.2, "Hall_density_per_atom": 1.93, "Hall_mobility_for_each_nm_of_path_cm2_V_s": 0.584}, "LAK": {"sign": "as of holes", "Hall_density_1e22_per_cm3": 29.9, "Hall_density_per_atom": 4.74, "Hall_mobility_for_each_nm_of_path_cm2_V_s": 0.234}, "HSE06": {"sign": "as of holes", "Hall_density_1e22_per_cm3": 32.7, "Hall_density_per_atom": 5.18, "Hall_mobility_for_each_nm_of_path_cm2_V_s": 0.21}}, "by_band_in_r²SCAN_for_equal_paths": {"about": "The bands near the Fermi level, upwards in energy, but for those with next to no part. Two that a screw axis sticks together on a face of the zone count as one.", "bands": [{"percent_of_the_conductivity": 0.2, "part_of_the_mean_Hall_coefficient_1e-10_m3_C": 0.066}, {"percent_of_the_conductivity": 7.7, "part_of_the_mean_Hall_coefficient_1e-10_m3_C": 0.447}, {"percent_of_the_conductivity": 13.9, "part_of_the_mean_Hall_coefficient_1e-10_m3_C": 0.441}, {"percent_of_the_conductivity": 33.9, "part_of_the_mean_Hall_coefficient_1e-10_m3_C": 0.101}, {"percent_of_the_conductivity": 19.6, "part_of_the_mean_Hall_coefficient_1e-10_m3_C": -0.258}, {"percent_of_the_conductivity": 14.6, "part_of_the_mean_Hall_coefficient_1e-10_m3_C": -0.211}, {"percent_of_the_conductivity": 10.0, "part_of_the_mean_Hall_coefficient_1e-10_m3_C": -0.212}]}, "magnetoresistance": {"about": "The rise of the resistivity in a field, in % and to no finer than 0.001, for equal paths. It depends only on the field times the path. A mean is over fields and currents along x, y and z. These values have no lab check.", "transverse_mean": {"r²SCAN": {"100 T nm": 2.2, "1000 T nm": 40.0}, "PBEsol": {"100 T nm": 2.2, "1000 T nm": 40.0}, "LAK": {"100 T nm": 2.3, "1000 T nm": 40.0}, "HSE06": {"100 T nm": 2.2, "1000 T nm": 39.0}, "r²SCAN with spin–orbit coupling": {"100 T nm": 3.2, "1000 T nm": 66.0}}, "longitudinal_mean": {"r²SCAN": {"100 T nm": 0.44, "1000 T nm": 7.3}, "PBEsol": {"100 T nm": 0.5, "1000 T nm": 8.2}, "LAK": {"100 T nm": 0.41, "1000 T nm": 7.0}, "HSE06": {"100 T nm": 0.38, "1000 T nm": 6.6}, "r²SCAN with spin–orbit coupling": {"100 T nm": 0.39, "1000 T nm": 6.3}}, "in_r²SCAN_at_100_T_nm": {"field along x": {"current along x": 0.65, "current along y": 0.43, "current along z": 1.5}, "field along y": {"current along x": 4.9, "current along y": 0.23, "current along z": 2.1}, "field along z": {"current along x": 3.9, "current along y": 0.6, "current along z": 0.43}}}, "Fermi_surface": {"r²SCAN": {"rho_lambda_1e-16_ohm_m2": {"along a": 11.7, "along b": 6.58, "along c": 10.1, "mean": 8.91}, "mean_speed_1e5_m_s": 5.36, "ballistic_conductance_1e15_S_m2": {"(001)": 0.719, "(100)": 0.64, "(010)": 0.954, "(110)": 0.955, "(101)": 0.723, "(011)": 0.958, "(111)": 0.955}}, "PBEsol": {"rho_lambda_1e-16_ohm_m2": {"along a": 11.4, "along b": 6.58, "along c": 9.76, "mean": 8.77}, "mean_speed_1e5_m_s": 5.18, "ballistic_conductance_1e15_S_m2": {"(001)": 0.737, "(100)": 0.658, "(010)": 0.955, "(110)": 0.959, "(101)": 0.742, "(011)": 0.967, "(111)": 0.965}}, "LAK": {"rho_lambda_1e-16_ohm_m2": {"along a": 11.8, "along b": 6.42, "along c": 10.5, "mean": 8.95}, "mean_speed_1e5_m_s": 5.32, "ballistic_conductance_1e15_S_m2": {"(001)": 0.699, "(100)": 0.639, "(010)": 0.975, "(110)": 0.973, "(101)": 0.703, "(011)": 0.967, "(111)": 0.963}}, "HSE06": {"rho_lambda_1e-16_ohm_m2": {"along a": 12.6, "along b": 6.56, "along c": 10.2, "mean": 9.09}, "mean_speed_1e5_m_s": 6.06, "ballistic_conductance_1e15_S_m2": {"(001)": 0.707, "(100)": 0.61, "(010)": 0.955, "(110)": 0.953, "(101)": 0.707, "(011)": 0.957, "(111)": 0.952}}, "r²SCAN with spin–orbit coupling": {"rho_lambda_1e-16_ohm_m2": {"along a": 14.8, "along b": 6.45, "along c": 10.6, "mean": 9.45}, "mean_speed_1e5_m_s": 4.92, "ballistic_conductance_1e15_S_m2": {"(001)": 0.687, "(100)": 0.532, "(010)": 0.953, "(110)": 0.95, "(101)": 0.678, "(011)": 0.945, "(111)": 0.938}}}, "at_0_K": {"Hall_coefficient_1e-10_m3_C": {"r²SCAN": {"equal_mean_free_paths": {"field along a": -0.357, "field along b": 0.358, "field along c": 0.862, "mean": 0.288}, "equal_relaxation_times": {"field along a": 0.828, "field along b": 1.08, "field along c": 0.946, "mean": 0.951}}}, "largest_change_of_a_component_with_finer_meshes_and_sheets_in_r²SCAN": {"equal_mean_free_paths": {"1e-10_m3_C": 0.002, "percent_of_the_largest_component": 0.2}, "equal_relaxation_times": {"1e-10_m3_C": 0.001, "percent_of_the_largest_component": 0.1}}}, "copper_calculated_likewise": {"Hall_coefficient_at_295_K_1e-10_m3_C": {"with_the_phonons'_scattering": {"r²SCAN": -0.399, "PBEsol": -0.389, "RPBE": -0.477}, "equal_mean_free_paths": {"r²SCAN": -0.357, "PBEsol": -0.358, "LAK": -0.35, "HSE06": -0.375}, "equal_relaxation_times": {"r²SCAN": -0.452, "PBEsol": -0.453, "LAK": -0.444, "HSE06": -0.472}}, "transverse_magnetoresistance_at_100_T_nm_percent": {"r²SCAN": 0.027, "PBEsol": 0.027, "LAK": 0.027, "HSE06": 0.028}}, "structure_in_r²SCAN": {"conventional_cell": {"lengths_A": [13.781, 2.8606, 4.8286], "angles_deg": [90.0, 90.0, 90.0]}, "primitive_vectors_A": [[13.781, 0.0, 0.0], [0.0, 2.8606, 0.0], [0.0, 0.0, 4.8286]], "fractional_sites": [["Ta", 0.25, 0.0, 0.0548], ["Ta", 0.75, 0.0, 0.9452], ["Ta", 0.0856, 0.0, 0.6755], ["Ta", 0.4144, 0.0, 0.6755], ["Ta", 0.9144, 0.0, 0.3245], ["Ta", 0.5856, 0.0, 0.3245], ["Ir", 0.25, 0.5, 0.5438], ["Ir", 0.75, 0.5, 0.4562], ["Ir", 0.082, 0.5, 0.177], ["Ir", 0.418, 0.5, 0.177], ["Ir", 0.918, 0.5, 0.823], ["Ir", 0.582, 0.5, 0.823]]}, "notes_on_the_results": {"doubts": ["In HSE06 the program warned of a possible lower state, with a gap or unpaired spins, though true metals can get that warning too. None was searched for.", "For a field along at least one axis, the Hall coefficient's sign depends on the scattering.", "In r²SCAN its bands' parts of the mean Hall coefficient for equal paths nearly cancel, so unequal scattering could change even its sign."]}, "run_times": ["r²SCAN relaxation of the crystal, with a search for lower electronic states, in our DFT code (12 atoms): 477 s on 32 vCPUs (Intel Xeon).", "r²SCAN Fermi sheets at 295 K, with their orbits in a magnetic field, in our DFT code, in which at least one calculation stopped for want of memory: 120 s on 16 vCPUs (AMD EPYC).", "r²SCAN Fermi sheets at 295 K, with their orbits in a magnetic field, in our DFT code (12 atoms): 83 s on 16 vCPUs (AMD EPYC).", "r²SCAN Fermi sheets at 0 K, with their orbits in a magnetic field, in our DFT code, 2 runs (12 atoms): 79 to 88 s each on 16 vCPUs (AMD EPYC 9R45, Intel Xeon).", "PBEsol Fermi sheets at 295 K, with their orbits in a magnetic field, in our DFT code, in which at least one calculation stopped for want of memory: 135 s on 16 vCPUs (AMD EPYC).", "PBEsol Fermi sheets at 295 K, with their orbits in a magnetic field, in our DFT code (12 atoms): 56 s on 16 vCPUs (AMD EPYC).", "LAK Fermi sheets at 295 K, with their orbits in a magnetic field, in our DFT code, in which at least one calculation stopped for want of memory: 131 s on 16 vCPUs (AMD EPYC).", "LAK Fermi sheets at 295 K, with their orbits in a magnetic field, in our DFT code (12 atoms): 178 s on 16 vCPUs (Intel Xeon).", "HSE06 Fermi sheets at 295 K, with their orbits in a magnetic field, in our DFT code, in which at least one calculation stopped for want of memory: 286 s on 16 vCPUs (Intel Xeon).", "HSE06 Fermi sheets at 295 K, with their orbits in a magnetic field, in our DFT code (12 atoms): 71 s on 16 vCPUs (AMD EPYC).", "r²SCAN with spin–orbit coupling Fermi sheets at 295 K, with their orbits in a magnetic field, in our DFT code, in which at least one calculation stopped for want of memory: 1,014 s on 16 vCPUs (Intel Xeon).", "r²SCAN with spin–orbit coupling Fermi sheets at 295 K, with their orbits in a magnetic field, in our DFT code (12 atoms): 167 s on 16 vCPUs (AMD EPYC).", "r²SCAN Fermi sheets at 295 K, for the sum over their triangles, in our DFT code (12 atoms): 536 s on 16 vCPUs (AMD EPYC).", "PBEsol Fermi sheets at 295 K, for the sum over their triangles, in our DFT code (12 atoms): 102 s on 16 vCPUs (Intel Xeon).", "LAK Fermi sheets at 295 K, for the sum over their triangles, in our DFT code, 2 runs (12 atoms): 112 to 773 s each on 16 vCPUs (AMD EPYC, Intel Xeon).", "HSE06 Fermi sheets at 295 K, for the sum over their triangles, in our DFT code (12 atoms): 131 s on 16 vCPUs (AMD EPYC).", "r²SCAN with spin–orbit coupling Fermi sheets at 295 K, for the sum over their triangles, in our DFT code (12 atoms): 241 s on 16 vCPUs (AMD EPYC).", "r²SCAN with spin–orbit coupling Fermi sheets at 295 K, for the sum over their triangles, in our DFT code, in which at least one calculation stopped for want of memory (12 atoms): 403 s on 16 vCPUs (AMD EPYC).", "r²SCAN with spin–orbit coupling Fermi sheets at 295 K, for the sum over their triangles, in our DFT code (12 atoms): 2,752 s on 32 vCPUs (Intel Xeon)."]}